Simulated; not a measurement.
{"material": "amorphous SiO₂/largely crystalline HfO₂ with an oxide layer of 50% Ca and 50% Pr", "family": "dipole layers between amorphous silica and largely crystalline hafnia", "design": {"dopant": "Pr", "codopant": "Ca", "share": 50}, "added_cations_1e14_per_cm2": {"Ca": 3.63, "Pr": 3.63}, "method": "Learned potentials made this structure. NEP89 quenched the two films, and PET-MAD relaxed them, and then, with every mass set to 25 u, melted the middle of the stack at 5000 K, held it at 3200 K for 4.5 ps, cooled it to 1400 K in 9 ps and then to 100 K, and relaxed it. r²SCAN in our DFT code at 500 eV (PAW, Γ point, dipole correction) then relaxed it for up to 12 steps, towards 0.12 eV/Å. Atoms tagged 0 stayed where the potentials put them, and those tagged 2 moved as one body. The undoped stacks' and crystalline oxides' values were calculated beforehand in our DFT code, with the same PAW files. A threshold shift is the vacuum step of a blank, which is the same stack with a layer of HfO₂, less this stack's. The learned potential is poor for open 4f shells, so it melted La in place of Pr, and only the DFT relaxation tells the two apart. There Pr is trivalent, with its 4f electrons held in the core, so their levels are left out of the gap.", "check_against_measurements": "This method missed its check: for six elements, differences between mean shifts were 0.32 V off, where 0.25 was allowed and predicting no change gives 0.44. That supports a large change's direction, and not its size. The other quantities are unchecked. No measured shift was compared for Ca. No measured shift was compared for Pr.", "limits": "There is no silicon channel, gate metal or fixed charge, and the layer was put at the interface by hand. The potentials have no explicit long-range electrostatics. PET-MAD's energies favour large dipoles more than r²SCAN's do, so it probably exaggerates differences between layers. The slab's free faces can set its gap. The melt's height is fixed by an assumed volume for each oxide, which the added thickness mostly repeats.", "note": "This is one small glass. Its step scatters from glass to glass by 0.6 to 1.2 V, depending on the layer, so only the mean of many is a prediction. A state's shares are as our DFT code divides it among the atoms, and another division would give other shares.", "caution": "Some of these results are doubtful; see the notes after them.", "zero_of_the_shifts": "The blank only adds HfO₂ to HfO₂, which should shift nothing, yet its vacuum step lies 0.26 ± 0.05 V from that of the stack with no layer, for an unknown cause. So the zero of these shifts is unsure by about that much, and those from the blank were mostly more negative than the measured ones.", "threshold_shift_of_all_cells_V": {"mean": -0.807, "standard_error": 0.086, "cells": 125, "mean_from_the_stack_with_no_layer": -0.549}, "r2SCAN": {"vacuum_step_hafnia_less_silica_eV": -0.803, "slab_gap_eV": 4.196, "highest_filled_state_shares": {"O": 0.95, "Si": 0.04, "Hf": 0.0, "Ca": 0.01, "Pr": 0.0}, "lowest_empty_state_shares": {"O": 0.43, "Si": 0.0, "Hf": 0.56, "Ca": 0.0, "Pr": 0.01}, "threshold_shift_V": 0.349, "largest_force_left_eV_per_angstrom": 0.094, "dopants": {"Ca": {"effective_coordination_number": 4.23, "oxygen_bond_angstrom": 2.319, "share_of_its_oxygens_on_Si": 0.76, "share_of_its_oxygens_on_Hf": 0.29}, "Pr": {"effective_coordination_number": 6.14, "oxygen_bond_angstrom": 2.455, "share_of_its_oxygens_on_Si": 0.28, "share_of_its_oxygens_on_Hf": 0.78}}, "Si_O_Si_bridges": 42, "oxygens_on_one_Si": 12, "O_O_bonds": 0}, "structure_from_the_learned_potentials": {"cell_angstrom": [10.5, 10.5, 30.0], "elements": "O O Si Si Si O O O Si O O Si O O Si O Si O Si Si O O O O O Si O Si O O O O Si O Si Si O O Si O O O O Si O O O O O O Si O O Si O O O O O O Si O Si O Si Si O O O Si Si O O O O O O O Hf O O Hf O Hf O Hf Hf O Hf O Hf Hf O O Hf O O O Hf O O O O O O Hf O O Hf O O Hf O O Hf O Hf O Hf O Hf Hf Hf O Hf O Hf O O O Hf O O O O O O O O O Hf O O Hf Ca O Pr O O Ca Ca O O O Ca Pr O O O Pr O Pr", "tags": "111000111001100110111010000111100000001000100111101011110011111010111000221111211121221112211211222122211221112111112111122122111212121122111112111111111111111111", "positions_angstrom": [[6.658, 8.864, 10.484], [9.566, 1.053, 16.056], [1.029, 6.097, 11.495], [5.177, 0.056, 7.227], [10.236, 8.836, 7.613], [8.065, 0.122, 8.926], [3.769, 3.384, 12.837], [10.491, 1.371, 9.913], [7.437, 2.747, 14.387], [1.141, 4.42, 8.007], [4.697, 5.555, 6.047], [2.281, 3.191, 12.103], [8.326, 1.451, 13.72], [2.021, 5.082, 5.642], [1.091, 3.98, 6.44], [5.257, 7.993, 12.461], [6.11, 7.488, 11.135], [6.965, 6.523, 7.19], [10.364, 10.219, 10.436], [4.844, 5.095, 9.782], [1.121, 6.237, 9.849], [5.476, 10.496, 8.79], [8.274, 6.685, 9.631], [4.266, 1.364, 6.828], [8.49, 2.088, 7.198], [3.159, 6.142, 6.172], [2.283, 10.496, 5.857], [6.696, 10.383, 9.833], [1.956, 7.089, 12.256], [2.466, 2.326, 10.729], [5.182, 6.648, 10.133], [9.384, 10.019, 6.817], [2.674, 8.983, 6.37], [4.204, 9.258, 6.948], [2.622, 1.268, 6.84], [8.585, 3.684, 6.854], [8.774, 4.814, 8.034], [2.877, 6.382, 7.76], [1.656, 1.195, 9.923], [6.706, 0.15, 6.621], [2.934, 7.616, 5.489], [1.292, 8.655, 7.202], [1.803, 1.797, 15.714], [8.154, 0.487, 7.348], [1.854, 2.555, 6.262], [9.929, 6.354, 11.807], [3.27, 4.787, 9.691], [6.522, 3.228, 13.102], [5.441, 4.184, 10.964], [9.471, 7.399, 7.42], [5.253, 4.056, 12.546], [7.084, 4.106, 6.263], [7.322, 6.683, 11.874], [9.316, 0.386, 14.619], [6.71, 0.861, 11.079], [3.903, 7.327, 14.783], [10.009, 3.853, 6.008], [5.543, 4.683, 8.41], [2.989, 0.163, 13.938], [8.439, 4.319, 11.012], [8.552, 5.881, 11.054], [5.121, 5.454, 13.339], [1.76, 1.09, 14.24], [2.164, 1.002, 8.4], [5.132, 7.025, 13.79], [2.068, 5.464, 8.823], [1.453, 2.329, 13.187], [1.516, 10.27, 10.75], [8.474, 3.772, 15.014], [8.352, 6.4, 8.053], [6.032, 5.204, 6.937], [10.206, 9.215, 9.194], [9.367, 3.315, 22.867], [1.861, 10.175, 22.248], [9.805, 1.758, 20.932], [10.3, 5.342, 20.632], [10.13, 0.456, 18.748], [0.35, 8.58, 20.02], [3.304, 8.576, 22.696], [4.592, 0.547, 18.067], [6.372, 7.301, 14.79], [5.246, 6.93, 16.623], [9.946, 8.659, 24.511], [5.87, 3.748, 21.518], [1.892, 1.58, 24.173], [3.073, 1.539, 22.51], [7.384, 9.174, 18.456], [4.995, 5.699, 21.674], [1.617, 6.404, 16.502], [4.121, 3.357, 22.663], [8.678, 1.396, 22.662], [0.611, 0.004, 20.486], [6.971, 6.061, 16.965], [6.802, 4.732, 23.407], [5.928, 10.499, 21.538], [4.448, 1.172, 20.77], [9.758, 7.009, 22.626], [7.204, 7.722, 24.438], [5.929, 6.596, 23.486], [4.792, 6.55, 18.877], [9.872, 10.15, 22.372], [1.496, 3.531, 22.373], [1.973, 8.627, 24.327], [4.676, 3.584, 19.892], [5.566, 9.194, 19.915], [0.618, 6.902, 24.086], [1.715, 6.791, 22.388], [1.933, 1.749, 20.727], [5.815, 7.234, 20.508], [3.711, 5.528, 16.757], [1.884, 5.006, 24.396], [3.412, 1.818, 19.146], [9.834, 3.267, 18.803], [3.127, 8.155, 20.608], [8.558, 1.626, 19.179], [7.7, 0.007, 20.24], [8.711, 5.219, 22.628], [7.497, 7.397, 19.473], [0.771, 3.539, 20.31], [2.261, 10.47, 18.983], [1.251, 6.849, 20.341], [3.015, 5.152, 22.687], [0.504, 3.364, 24.067], [5.653, 8.708, 17.426], [8.374, 8.518, 23.033], [9.888, 1.399, 24.355], [3.822, 9.144, 18.675], [2.499, 5.053, 20.648], [6.83, 1.984, 21.884], [7.371, 10.312, 23.031], [3.555, 4.869, 18.725], [9.908, 5.19, 24.408], [7.612, 4.556, 20.894], [5.388, 8.367, 22.249], [7.391, 6.961, 22.013], [2.021, 3.344, 18.707], [3.934, 6.742, 23.748], [4.299, 10.5, 22.934], [6.276, 2.21, 15.402], [7.431, 0.584, 17.74], [5.976, 1.935, 17.323], [7.187, 3.022, 18.451], [4.247, 3.043, 17.516], [0.68, 10.249, 23.961], [2.193, 8.598, 13.72], [2.778, 8.273, 17.274], [10.453, 3.352, 16.312], [1.565, 4.732, 15.436], [1.807, 6.148, 18.541], [3.414, 3.562, 15.405], [8.562, 2.19, 11.192], [9.283, 10.186, 11.575], [10.124, 5.757, 16.96], [0.382, 0.146, 14.111], [7.353, 9.811, 12.666], [8.371, 5.283, 18.695], [0.695, 7.875, 15.502], [1.439, 4.522, 11.832], [8.581, 9.467, 14.516], [0.594, 9.772, 17.01], [8.902, 8.605, 17.308], [8.741, 7.16, 15.477]]}, "structure_after_r2SCAN": {"cell_angstrom": [10.5, 10.5, 30.0], "elements": "O O Si Si Si O O O Si O O Si O O Si O Si O Si Si O O O O O Si O Si O O O O Si O Si Si O O Si O O O O Si O O O O O O Si O O Si O O O O O O Si O Si O Si Si O O O Si Si O O O O O O O Hf O O Hf O Hf O Hf Hf O Hf O Hf Hf O O Hf O O O Hf O O O O O O Hf O O Hf O O Hf O O Hf O Hf O Hf O Hf Hf Hf O Hf O Hf O O O Hf O O O O O O O O O Hf O O Hf Ca O Pr O O Ca Ca O O O Ca Pr O O O Pr O Pr", "tags": "111000111001100110111010000111100000001000100111101011110011111010111000221111211121221112211211222122211221112111112111122122111212121122111112111111111111111111", "positions_angstrom": [[6.654, 8.884, 10.487], [9.39, 1.144, 16.162], [1.009, 6.132, 11.496], [5.177, 0.056, 7.227], [10.236, 8.836, 7.613], [8.065, 0.122, 8.926], [3.7, 3.412, 12.86], [10.465, 1.378, 9.883], [7.329, 2.832, 14.449], [1.141, 4.42, 8.007], [4.697, 5.555, 6.047], [2.218, 3.214, 12.125], [8.193, 1.522, 13.791], [2.021, 5.082, 5.642], [1.091, 3.98, 6.44], [5.249, 8.045, 12.46], [6.095, 7.512, 11.142], [6.965, 6.523, 7.19], [10.344, 10.233, 10.429], [4.839, 5.102, 9.784], [1.142, 6.259, 9.852], [5.476, 10.496, 8.79], [8.25, 6.69, 9.624], [4.266, 1.364, 6.828], [8.49, 2.088, 7.198], [3.159, 6.142, 6.172], [2.283, 10.496, 5.857], [6.696, 10.4, 9.833], [1.906, 7.131, 12.293], [2.398, 2.35, 10.749], [5.172, 6.658, 10.138], [9.384, 10.019, 6.817], [2.674, 8.983, 6.37], [4.204, 9.258, 6.948], [2.622, 1.268, 6.84], [8.585, 3.684, 6.854], [8.774, 4.814, 8.034], [2.877, 6.382, 7.76], [1.628, 1.21, 9.918], [6.706, 0.15, 6.621], [2.934, 7.616, 5.489], [1.292, 8.655, 7.202], [1.61, 1.928, 15.791], [8.154, 0.487, 7.348], [1.854, 2.555, 6.262], [9.909, 6.385, 11.767], [3.266, 4.78, 9.681], [6.447, 3.335, 13.165], [5.396, 4.201, 10.994], [9.471, 7.399, 7.42], [5.169, 4.119, 12.575], [7.084, 4.106, 6.263], [7.303, 6.697, 11.873], [9.155, 0.476, 14.725], [6.718, 0.895, 11.065], [3.828, 7.449, 14.782], [10.009, 3.853, 6.008], [5.543, 4.683, 8.41], [2.814, 0.204, 14.111], [8.411, 4.337, 11.018], [8.528, 5.899, 11.054], [4.993, 5.536, 13.33], [1.603, 1.175, 14.337], [2.164, 1.002, 8.4], [5.056, 7.101, 13.8], [2.068, 5.464, 8.823], [1.374, 2.368, 13.214], [1.491, 10.293, 10.746], [8.376, 3.836, 15.095], [8.352, 6.4, 8.053], [6.032, 5.204, 6.937], [10.206, 9.215, 9.194], [9.175, 3.428, 22.938], [1.669, 10.289, 22.319], [9.616, 1.888, 21.004], [10.108, 5.46, 20.674], [9.935, 0.564, 18.84], [0.194, 8.702, 20.077], [3.112, 8.689, 22.768], [4.412, 0.667, 18.132], [6.29, 7.333, 14.82], [5.09, 7.04, 16.653], [9.754, 8.773, 24.582], [5.677, 3.854, 21.601], [1.7, 1.694, 24.244], [2.881, 1.653, 22.581], [7.202, 9.291, 18.566], [4.806, 5.815, 21.757], [1.398, 6.506, 16.6], [3.929, 3.471, 22.734], [8.486, 1.51, 22.733], [0.426, 0.125, 20.554], [6.802, 6.167, 17.041], [6.61, 4.845, 23.478], [5.732, 10.606, 21.617], [4.264, 1.29, 20.846], [9.566, 7.123, 22.697], [7.012, 7.836, 24.509], [5.737, 6.709, 23.557], [4.585, 6.69, 18.942], [9.68, 10.264, 22.443], [1.305, 3.645, 22.444], [1.781, 8.741, 24.398], [4.487, 3.715, 19.969], [5.385, 9.305, 19.977], [0.426, 7.015, 24.158], [1.523, 6.905, 22.459], [1.753, 1.874, 20.783], [5.617, 7.34, 20.579], [3.531, 5.662, 16.81], [1.692, 5.12, 24.467], [3.247, 1.937, 19.209], [9.664, 3.367, 18.842], [2.949, 8.266, 20.688], [8.372, 1.745, 19.256], [7.537, 0.093, 20.333], [8.52, 5.333, 22.699], [7.294, 7.477, 19.534], [0.594, 3.657, 20.37], [2.077, 10.577, 19.039], [1.069, 6.966, 20.418], [2.823, 5.266, 22.758], [0.312, 3.477, 24.138], [5.493, 8.804, 17.479], [8.182, 8.632, 23.104], [9.696, 1.512, 24.426], [3.646, 9.252, 18.722], [2.314, 5.169, 20.714], [6.642, 2.089, 21.936], [7.179, 10.426, 23.102], [3.379, 4.992, 18.782], [9.716, 5.303, 24.479], [7.416, 4.662, 20.959], [5.196, 8.481, 22.32], [7.2, 7.081, 22.085], [1.845, 3.471, 18.764], [3.742, 6.856, 23.819], [4.108, 10.613, 23.006], [6.157, 2.318, 15.463], [7.227, 0.699, 17.847], [5.807, 2.053, 17.371], [7.018, 3.156, 18.483], [4.09, 3.17, 17.581], [0.488, 10.362, 24.032], [2.021, 8.646, 13.795], [2.589, 8.404, 17.314], [10.283, 3.444, 16.427], [1.381, 4.851, 15.524], [1.637, 6.28, 18.624], [3.231, 3.708, 15.467], [8.573, 2.213, 11.236], [9.274, 10.212, 11.581], [9.923, 5.848, 17.069], [0.215, 0.253, 14.212], [7.313, 9.849, 12.672], [8.178, 5.355, 18.783], [0.497, 7.971, 15.576], [1.4, 4.555, 11.845], [8.433, 9.55, 14.593], [0.441, 9.898, 17.108], [8.751, 8.765, 17.435], [8.574, 7.304, 15.66]]}, "notes_on_the_results": {"known_limit": "Where our DFT code holds a lanthanide's 4f shell in the core, it uses pslibrary's PAW files with an added f projector. That projector was set by agreement with VASP, so a repeat in VASP isn't wholly independent. "}, "run_times": ["melt and quench of 2 cells with the learned potential PET-MAD, 64 runs (162 atoms): 2,072 to 5,404 s each on 4 vCPUs (AMD EPYC, Intel Xeon).", "r²SCAN relaxation in our DFT code, 126 runs (162 atoms): 146 to 1,388 s each on 16 vCPUs (AMD EPYC, Intel Xeon).", "HSE06 single point in our DFT code, 4 runs (162 atoms): 453 to 1,267 s each on 16 vCPUs (AMD EPYC, Intel Xeon)."]}